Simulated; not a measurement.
{"formula": "C13H13NO2S", "space_group": "P-1", "property": "electric field gradients and quadrupole couplings", "method": {"name": "r²SCAN+rVV10", "program": "dft", "known_error": "In our tests on 74 crystals, 83 quadrupole couplings of various elements lay typically 10% from the measured ones, and within 25% four times in five, though small ones can be far off."}, "notes": ["The gradients are for atoms at rest. Vzz is the tensor's principal value of largest size. A coupling is the size of eQVzz/h, for the isotope's tabulated quadrupole moment Q (Stone, IAEA, INDC(NDS)-0833, 2021). A site's number counts its element's sites in the structure's order.", "Our tests had no ²H, and no ¹⁴N in a molecule. Where water or a CH₃, NH₃ or NH₄ group turns, a measured coupling is an average, and can be far smaller.", "The remaining notes are on the crystal's structure and ground state.", "In a crystal of molecules, the gap in r²SCAN+rVV10 was typically 35 to 45% narrower than by G₀W₀ in our tests."], "caution": "Some of these results are doubtful; see the notes after them.", "values": {"sites": {"C1": {"Vzz_1e21_V_per_m2": 0.7, "asymmetry": 0.43}, "C2": {"Vzz_1e21_V_per_m2": 1.5, "asymmetry": 0.3}, "C3": {"Vzz_1e21_V_per_m2": -3.13, "asymmetry": 0.31}, "C4": {"Vzz_1e21_V_per_m2": 2.79, "asymmetry": 0.57}, "C5": {"Vzz_1e21_V_per_m2": 2.31, "asymmetry": 0.73}, "C6": {"Vzz_1e21_V_per_m2": 4.51, "asymmetry": 0.02}, "C7": {"Vzz_1e21_V_per_m2": -2.09, "asymmetry": 0.36}, "C8": {"Vzz_1e21_V_per_m2": 2.02, "asymmetry": 0.08}, "C9": {"Vzz_1e21_V_per_m2": -2.19, "asymmetry": 0.39}, "C10": {"Vzz_1e21_V_per_m2": 1.75, "asymmetry": 0.21}, "C11": {"Vzz_1e21_V_per_m2": -1.9, "asymmetry": 0.83}, "C12": {"Vzz_1e21_V_per_m2": 3.59, "asymmetry": 0.07}, "C13": {"Vzz_1e21_V_per_m2": 0.88, "asymmetry": 0.34}, "H1": {"Vzz_1e21_V_per_m2": 2.78, "asymmetry": 0.01, "isotope": "2H", "quadrupole_coupling_size_MHz": 0.192, "highest_NQR_line_MHz": 0.145}, "H2": {"Vzz_1e21_V_per_m2": 2.81, "asymmetry": 0.03, "isotope": "2H", "quadrupole_coupling_size_MHz": 0.194, "highest_NQR_line_MHz": 0.147}, "H3": {"Vzz_1e21_V_per_m2": 2.78, "asymmetry": 0.02, "isotope": "2H", "quadrupole_coupling_size_MHz": 0.192, "highest_NQR_line_MHz": 0.145}, "H4": {"Vzz_1e21_V_per_m2": 2.88, "asymmetry": 0.08, "isotope": "2H", "quadrupole_coupling_size_MHz": 0.199, "highest_NQR_line_MHz": 0.153}, "H5": {"Vzz_1e21_V_per_m2": 2.85, "asymmetry": 0.06, "isotope": "2H", "quadrupole_coupling_size_MHz": 0.197, "highest_NQR_line_MHz": 0.151}, "H6": {"Vzz_1e21_V_per_m2": 2.69, "asymmetry": 0.07, "isotope": "2H", "quadrupole_coupling_size_MHz": 0.186, "highest_NQR_line_MHz": 0.143}, "H7": {"Vzz_1e21_V_per_m2": 2.88, "asymmetry": 0.07, "isotope": "2H", "quadrupole_coupling_size_MHz": 0.199, "highest_NQR_line_MHz": 0.153}, "H8": {"Vzz_1e21_V_per_m2": 2.91, "asymmetry": 0.09, "isotope": "2H", "quadrupole_coupling_size_MHz": 0.201, "highest_NQR_line_MHz": 0.155}, "H9": {"Vzz_1e21_V_per_m2": 2.79, "asymmetry": 0.07, "isotope": "2H", "quadrupole_coupling_size_MHz": 0.193, "highest_NQR_line_MHz": 0.148}, "H10": {"Vzz_1e21_V_per_m2": 2.82, "asymmetry": 0.03, "isotope": "2H", "quadrupole_coupling_size_MHz": 0.195, "highest_NQR_line_MHz": 0.148}, "H11": {"Vzz_1e21_V_per_m2": 2.74, "asymmetry": 0.07, "isotope": "2H", "quadrupole_coupling_size_MHz": 0.19, "highest_NQR_line_MHz": 0.146}, "H12": {"Vzz_1e21_V_per_m2": 2.75, "asymmetry": 0.03, "isotope": "2H", "quadrupole_coupling_size_MHz": 0.19, "highest_NQR_line_MHz": 0.144}, "H13": {"Vzz_1e21_V_per_m2": 2.71, "asymmetry": 0.04, "isotope": "2H", "quadrupole_coupling_size_MHz": 0.188, "highest_NQR_line_MHz": 0.142}, "O1": {"Vzz_1e21_V_per_m2": 17.0, "asymmetry": 0.8, "isotope": "17O", "quadrupole_coupling_size_MHz": 10.5, "highest_NQR_line_MHz": 2.87}, "O2": {"Vzz_1e21_V_per_m2": -11.7, "asymmetry": 0.56, "isotope": "17O", "quadrupole_coupling_size_MHz": 7.24, "highest_NQR_line_MHz": 2.06}, "N": {"Vzz_1e21_V_per_m2": -8.04, "asymmetry": 0.06, "Vzz_axis": "at 90° to its shortest bond (to C)", "isotope": "14N", "quadrupole_coupling_size_MHz": 3.97, "highest_NQR_line_MHz": 3.03}, "S": {"Vzz_1e21_V_per_m2": -18.2, "asymmetry": 0.94, "isotope": "33S", "quadrupole_coupling_size_MHz": 30.5, "highest_NQR_line_MHz": 17.4}}}, "structure": {"cell": {"a": 7.158, "b": 8.218, "c": 10.271, "alpha": 104.56, "beta": 99.14, "gamma": 93.18}, "sites": [["C", "2i", 0.0662, 0.1785, 0.3538], ["C", "2i", 0.1769, 0.7668, 0.971], ["C", "2i", 0.1792, 0.8118, 0.1111], ["C", "2i", 0.193, 0.9136, 0.3924], ["C", "2i", 0.2059, 0.7509, 0.3338], ["C", "2i", 0.1992, 0.0444, 0.3139], ["C", "2i", 0.2154, 0.6042, 0.9099], ["C", "2i", 0.2151, 0.6955, 0.1898], ["C", "2i", 0.2512, 0.4867, 0.9866], ["C", "2i", 0.2506, 0.5319, 0.126], ["C", "2i", 0.2793, 0.3165, 0.7727], ["C", "2i", 0.3179, 0.1884, 0.9661], ["C", "2i", 0.4032, 0.1239, 0.335], ["H", "2i", 0.0812, 0.8776, 0.6705], ["H", "2i", 0.0807, 0.2754, 0.2993], ["H", "2i", 0.1022, 0.2375, 0.4636], ["H", "2i", 0.1439, 0.8576, 0.9127], ["H", "2i", 0.19, 0.9609, 0.5002], ["H", "2i", 0.196, 0.1551, 1.0092], ["H", "2i", 0.2095, 0.6576, 0.3923], ["H", "2i", 0.2764, 0.4415, 0.1861], ["H", "2i", 0.3407, 0.0826, 0.8842], ["H", "2i", 0.41, 0.2205, 0.279], ["H", "2i", 0.4446, 0.2202, 0.0457], ["H", "2i", 0.4529, 0.1829, 0.4438], ["H", "2i", 0.497, 0.0275, 0.3017], ["O", "2i", 0.1311, 0.9685, 0.1675], ["O", "2i", 0.304, 0.1923, 0.6862], ["N", "2i", 0.2836, 0.3301, 0.9086], ["S", "2i", 0.2299, 0.5155, 0.7395]], "relaxed_in": "r²SCAN+rVV10", "starting_structure": "a measured one from the Crystallography Open Database"}, "ground_state": {"method": "r²SCAN+rVV10", "program": "dft", "energy_above_hull_meV_per_atom": 177, "magnetic_order": "none"}, "notes_on_the_results": {"notes": ["By Löwdin's projections, N's p orbital along the axis of Vzz holds 1.55 electrons, and the two across it 1.18 each on average. These counts move charge from anions to cations, so they compare only between sites with like neighbours, and to about 0.03 electron. In our tests such counts followed large changes of a gradient, but not always those of about 10%.", "Where the asymmetry is near 1, Vzz's sign and axis say little.", "The remaining notes are on the crystal's structure and ground state.", "Its volume ends 7% smaller than in the measured structure from which it began. The calculation leaves out thermal and zero-point expansion."]}, "run_times": {"this_property": ["r²SCAN+rVV10 single point with electric field gradients (60 atoms, 84 k-points): 28 s on 16 vCPUs (Intel Xeon).", "r²SCAN+rVV10 single point (60 atoms, 84 k-points): 58 s on 16 vCPUs (Intel Xeon).", "Together these used 23 vCPU-minutes."]}}